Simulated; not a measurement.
{"formula": "NaNbS6", "space_group": "Cc", "property": "elastic stiffness", "method": {"name": "r²SCAN, from the stresses under strains of about 1% with the atoms relaxed, at 0 K", "program": "dft", "known_error": "In our tests of r²SCAN on semiconductors and insulators without moments, the bulk modulus was typically 6% from the measured one (167 crystals), and the shear modulus 4%, mostly too high (57)."}, "notes": ["The constants are the independent ones, in Voigt's notation, with x along a and y in the plane of a and b.", "The first three moduli are a polycrystal's, as Hill's means of Reuss's and Voigt's bounds, and they give the sound speeds and the Debye temperature. The hydrostatic bulk modulus is a single crystal's, in the limit of zero pressure. The minimum conductivity is Cahill's estimate of what vibrations alone would carry in the same solid fully disordered, at high temperature, and isn't the crystal's.", "An elastically stable crystal can still have unstable vibrations.", "The remaining notes are on the crystal's structure and ground state.", "The gap in r²SCAN is typically 20 to 30% too narrow, by our tests."], "structure": {"cell": {"a": 7.547, "b": 12.801, "c": 7.237, "beta": 97.36}, "sites": [["Na", "4a", 0, 0.1685, 0], ["Nb", "4a", 0.0086, 0.4862, 0.2526], ["S", "4a", 0.1035, 0.3618, 0.517], ["S", "4a", 0.1598, 0.3907, 0.0101], ["S", "4a", 0.2576, 0.0268, 0.4687], ["S", "4a", 0.3117, 0.1402, 0.2825], ["S", "4a", 0.3347, 0.4707, 0.1999], ["S", "4a", 0.401, 0.1943, 0.826]], "relaxed_in": "r²SCAN", "starting_structure": "a calculated one from the Materials Cloud three-dimensional crystals database, as copied in the data set Massive Atomic Diversity"}, "values": {"bulk_modulus_GPa": 23.6, "shear_modulus_GPa": 11.8, "young_modulus_GPa": 30.4, "poisson_ratio": 0.28, "elastically_stable": true, "elastic_constants_GPa": {"C11": 28.4, "C12": 16.4, "C13": 18.1, "C22": 30.5, "C23": 13.8, "C33": 69.9, "C44": 11.8, "C55": 16.2, "C66": 11.2, "C15": 3.4, "C25": -1.0, "C35": -2.1, "C46": -3.3}, "density_g_per_cm3": 2.95, "hydrostatic_bulk_modulus_GPa": 22.1, "bulk_modulus_bounds_GPa": [22.1, 25.0], "shear_modulus_bounds_GPa": [10.5, 13.2], "universal_anisotropy_index": 1.4, "bulk_over_shear_modulus": 1.99, "young_moduli_along_x_y_z_GPa": [16.7, 20.4, 56.9], "linear_compressibilities_along_x_y_z_per_TPa": [21.5, 18.9, 4.93], "longitudinal_sound_speed_km_per_s": 3.65, "transverse_sound_speed_km_per_s": 2.0, "mean_sound_speed_km_per_s": 2.23, "debye_temperature_K": 238, "minimum_lattice_thermal_conductivity_W_per_m_K": 0.55}, "ground_state": {"method": "r²SCAN", "program": "dft", "energy_above_hull_meV_per_atom": 0, "magnetic_order": "none"}, "run_times": {"this_property": ["r²SCAN relaxation in a fixed cell for the elastic constants, 9 runs (16 atoms, 60 k-points): from 16 s (4 steps) to 49 s (8 steps) on 16 vCPUs (AMD EPYC), summing to 4.9 min."]}}